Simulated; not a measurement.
{"formula": "Ba2BiMgO6", "space_group": "Fm-3m", "property": "magnetic ordering temperature, exchange couplings and magnons", "method": {"name": "r²SCAN linear response, with a classical Monte Carlo", "program": "The DFT code and UppASD 6.0.2"}, "notes": ["These values belong to the calculated collinear order, which may well not be the real one, and another order would have others.", "The spins are turned slightly, with all the electrons free to relax, and the energy is mapped on E = −Σ J e·e over pairs of unit vectors, so a positive J favours parallel spins.", "The Curie–Weiss temperature is much rougher than an ordering temperature, and can have the wrong sign where couplings compete.", "A coupling's neighbours are the number of such pairs that an atom of its first site has, on average.", "The values leave out spin–orbit coupling.", "The remaining notes are on the crystal's structure and ground state.", "r²SCAN can give a metal moments that are too large, or that the real one lacks, and can choose the wrong order."], "caution": "Some of these results are doubtful; see the notes after them.", "structure": {"cell": {"a": 8.344}, "sites": [["Ba", "8c", 0.25, 0.25, 0.25], ["Bi", "4a", 0, 0, 0], ["Mg", "4b", 0.5, 0.5, 0.5], ["O", "24e", 0.2503, 0, 0]], "relaxed_in": "r²SCAN", "starting_structure": "a calculated one from the Open Quantum Materials Database"}, "values": {"curie_temperature_K": 112, "mean_field_temperature_K": 144, "curie_weiss_temperature_K": 144, "model_keeps_the_order": true, "magnon_bandwidth_meV": 622, "spin_wave_stiffness_meV_Å2": 876, "exchange_stiffness_pJ_per_m": 2.4, "mean_spins_with_what_they_induce_μB": {"O": 0.17}, "chief_couplings": [{"pair": "O–O", "distance_Å": 2.95, "neighbours": 8, "J_meV": 2.92}, {"pair": "O–O", "distance_Å": 4.17, "neighbours": 1, "J_meV": 7.29}, {"pair": "O–O", "distance_Å": 4.17, "neighbours": 5, "J_meV": 0.99}, {"pair": "O–O", "distance_Å": 5.11, "neighbours": 16, "J_meV": -0.52}, {"pair": "O–O", "distance_Å": 5.9, "neighbours": 8, "J_meV": 1.17}, {"pair": "O–O", "distance_Å": 5.9, "neighbours": 4, "J_meV": 0.14}, {"pair": "O–O", "distance_Å": 6.6, "neighbours": 8, "J_meV": 0.25}, {"pair": "O–O", "distance_Å": 6.6, "neighbours": 8, "J_meV": -0.05}, {"pair": "O–O", "distance_Å": 8.85, "neighbours": 8, "J_meV": 0.3}, {"pair": "O–O", "distance_Å": 8.85, "neighbours": 8, "J_meV": -0.05}, {"pair": "O–O", "distance_Å": 8.85, "neighbours": 8, "J_meV": 0.05}]}, "ground_state": {"method": "r²SCAN", "program": "dft", "energy_above_hull_meV_per_atom": 69, "magnetic_order": "ferromagnetic"}, "notes_on_the_results": {"notes": ["No d or f shell in it has a moment of over 0.25 μB, so the model takes the atoms with the largest moments for its spins. Such moments needn't act as rigid spins, so its temperatures may be far off.", "An oxide or a halide without a gap is often a false metal, whose couplings can be far from the real crystal's.", "In this calculation it is a metal.", "All of one atom's couplings add up to: O +37.1 meV. The model fades them out between 12 and 24 Å, and each sum is of the faded ones, though the chief couplings are given whole.", "In the model this order is stable against every small turn, so no spiral, canting or other order lies lower.", "Moments this small change their size as they turn, which the model leaves out, so the temperatures may be wrong by a factor of two or more. Couplings that oppose this order cancel 30% of those that favour it. The Monte Carlo's figure is sensitive to errors in that share.", "The magnons are from linear spin-wave theory without anisotropy. The higher magnons would be broadened by the electrons' spin flips. The model holds these small moments at a fixed size, so its magnons may be far off.", "The response is on a k-mesh of 729 points, with a smearing of 0.1 eV.", "A metal's distant couplings converge slowly. In our test on 142 metals of up to 16 atoms, by the force theorem, a k-mesh 1.5 times as fine, with the couplings faded out by 36 Å, changed the mean-field temperature by a median 1%. It changed those stiffnesses and magnon speeds that we would give as values by a median 3%, and one in ten by over 14%, and it reversed the order's stability against small turns in 9 of the metals.", "The remaining notes are on the crystal's structure and ground state.", "The crystal's carriers and moments are those of holes in its anions' p bands. A functional without exact exchange spreads such holes too far, and so can a hybrid on the same symmetric structure. A real crystal would probably trap them, on single anions or in bonds between two, and not be a magnetic metal."]}, "run_times": {"this_property": ["r²SCAN single point with exchange couplings (10 atoms, 9×9×9 k-mesh, spin-polarised): 14 min on 4 vCPUs (Intel Xeon).", "UppASD, classical Heisenberg Monte Carlo temperature scan with the model's ground state and spin waves (6 spins and 7,098 couplings per cell, supercells of some thousands of spins): 6.4 min on 4 vCPUs (AMD EPYC).", "Together these used 80 vCPU-minutes."]}}